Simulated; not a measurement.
{"formula": "TiCoIrGa", "space_group": "F-43m", "property": "Bader charges", "method": {"name": "r²SCAN, with Bader's analysis of the density", "program": "our DFT code", "known_error": "In our tests on over 100 crystals, our DFT code's and VASP's mean charges of an element differed by 0.01 e in the median, and by about 0.3 e at most, in perchlorates, where our DFT code's match a calculation with all the electrons."}, "notes": ["A Bader charge is not an oxidation state: in a salt it's usually smaller, and in an alloy it also counts how the atoms share the space.", "Our own script averages the atoms' charges, and gives any maximum of the density on a bond between two like atoms of a non-metal or metalloid to those atoms.", "Electrons between the atoms, as in an electride, count as an atom's unless the density has a maximum there.", "The values leave out spin–orbit coupling.", "The remaining notes are on the crystal's structure and ground state.", "r²SCAN can give a metal moments that are too large, or that the real one lacks, and can choose the wrong order."], "values": {"mean_charges_e": {"Ti": 1.49, "Co": -0.18, "Ir": -1.71, "Ga": 0.39}, "mean_basin_volumes_Å3": {"Ti": 8.9, "Co": 12.5, "Ir": 20.9, "Ga": 11.7}}, "structure": {"cell": {"a": 6.004}, "sites": [["Ti", "4a", 0, 0, 0], ["Co", "4c", 0.25, 0.25, 0.25], ["Ir", "4d", 0.75, 0.75, 0.75], ["Ga", "4b", 0.5, 0.5, 0.5]], "relaxed_in": "r²SCAN", "starting_structure": "a calculated one from the Alexandria database"}, "ground_state": {"method": "r²SCAN", "program": "our DFT code", "energy_above_hull_meV_per_atom": 0, "magnetic_order": "antiferromagnetic"}, "notes_on_the_results": {"notes": ["The remaining notes are on the crystal's structure and ground state.", "The crystal's relaxation began in space group I-4m2 with 4 atoms in the primitive cell, and ended within 0.03 Å of the higher symmetry of space group F-43m."]}, "run_times": {"this_property": ["Our DFT code, r²SCAN single point with Bader charges (8 atoms, 810 k-points, spin-polarised): 1.9 min on 4 vCPUs (AMD EPYC)."]}}